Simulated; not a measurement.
{"formula": "Mg14CoVO16", "space_group": "Pmmm", "property": "refractive index and optical absorption", "method": {"name": "r²SCAN+U by independent particles, moved to HSE06's gap, without excitons, local fields, phonons or spin–orbit coupling", "program": "dft", "known_error": "We have no test on magnets, and in our tests on 54 other crystals with direct gaps over 1.2 eV, it missed the refractive index measured below the gap by 3% on average."}, "notes": ["In a magnet one shift for all transitions is crude, and those within an ion's own shell, which colour many such crystals, are missing. Its magnetic order, with its orbitals, has less symmetry than the given structure, and so adds to any difference between polarisations. Domains, or warmth, would average that part out.", "HSE06 can hold up moments and open a false gap in a compound that is really a metal, as many with one d electron or a mixed valence are.", "The onsets share the error of HSE06's gap. In our tests on 44 magnetic insulators of 3d metals, HSE06 missed the measured gap, mostly an edge of absorption, by 0.7 eV on average, and was usually too wide.", "The remaining notes are on the crystal's structure and ground state.", "In our tests on oxides, the gap in r²SCAN with a U missed measured ones by 0.5 eV on average, and was about as often too wide as too narrow.", "r²SCAN+U can choose the wrong magnetic order, or give one to a crystal that really has none."], "caution": "Some of these results are doubtful; see the notes after them.", "values": {"refractive_index_at_long_wavelengths": 1.76, "electronic_permittivity": 3.08, "refractive_index_at_589_nm": 1.82, "refractive_index_at_589_nm_by_polarisation": {"along a": 1.77, "along b": 1.75, "along c": 1.93}, "birefringence_at_long_wavelengths": 0.058, "birefringence_at_589_nm": 0.183, "abbe_number": null, "onset_of_direct_absorption_at_1_per_μm_eV": 2.47, "onset_above_band_gap_eV": 0.02, "onset_of_direct_absorption_at_10_per_μm_eV": 2.48, "direct_absorption_at_589_nm_per_μm": 0, "efficiency_of_an_ideal_solar_cell_0.5_μm_thick_by_direct_absorption_percent": 4.0}, "structure": {"cell": {"a": 4.22, "b": 8.439, "c": 8.43}, "sites": [["Mg", "1a", 0, 0, 0], ["Mg", "1c", 0, 0, 0.5], ["Mg", "2o", 0.5, 0.2503, 0], ["Mg", "2p", 0.5, 0.2492, 0.5], ["Mg", "2s", 0.5, 0, 0.2498], ["Mg", "2t", 0.5, 0.5, 0.2487], ["Mg", "4u", 0, 0.2495, 0.2491], ["Co", "1e", 0, 0.5, 0], ["V", "1g", 0, 0.5, 0.5], ["O", "1b", 0.5, 0, 0], ["O", "1d", 0.5, 0, 0.5], ["O", "1f", 0.5, 0.5, 0], ["O", "1h", 0.5, 0.5, 0.5], ["O", "2m", 0, 0.2456, 0], ["O", "2n", 0, 0.2454, 0.5], ["O", "2q", 0, 0, 0.2499], ["O", "2r", 0, 0.5, 0.2478], ["O", "4v", 0.5, 0.2508, 0.25]], "relaxed_in": "r²SCAN+U (U = 2.3 eV on Co and 1 eV on V)", "starting_structure": "a calculated one from the Materials Project"}, "ground_state": {"method": "r²SCAN+U", "program": "dft", "energy_above_hull_meV_per_atom": 36, "magnetic_order": "antiferromagnetic"}, "notes_on_the_results": {"notes": ["Every transition is moved up by 1.15 eV, which makes the least direct gap 2.47 eV, as in HSE06. The band gap in HSE06 is 2.45 eV, and without phonons nothing is absorbed between the two. The calculated cell, of 64 atoms, is nearly 32 copies of a smaller one, whose bands it folds together, so the least direct gap here may be an indirect gap of that smaller cell.", "The transition across r²SCAN+U's least direct gap is weak: its Kane energy 2|p|²/m is 0.11 eV, as a mean over polarisations (0.00 along a, 0.00 along b and 0.32 along c). No transition at that point up to 3.0 eV higher has a mean Kane energy of 1 eV. But absorption is strong just above that gap, so the transition across the least direct gap doesn't describe the edge.", "Some polarisation reaches 1 per μm at 2.47 eV, but from 4.09 to 5.35 eV none does, and only at 6.11 eV do they all. By axis, it is first reached at 5.36 eV along a, 6.08 eV along b and 2.47 eV along c. In between, the strongest absorption falls back to 0.00 per μm, at 2.80 eV.", "Up to 9 eV, the mean ε₂, smoothed by 0.1 eV, has a peak of 0.52 at 5.6 eV.", "The mean index doesn't rise from 656 nm to 486, where it is 1.80 and 1.56, so it has no Abbe number.", "Sunlight (AM1.5G) offers 6.8 mA/cm² above the band gap of 2.45 eV, of which a film 500 nm thick on a mirror, with no reflection at its front, absorbs 2.0. With only the radiative loss of a perfect absorber with that gap, a film's efficiency would be 4.0%.", "A weaker band lies below the main absorption, and the onset at 1 per μm may be either's.", "The remaining notes are on the crystal's structure and ground state.", "The lowest calculated mixture of competing phases rests on the fitted energy of Co, with which that metal's compounds are usually off by 0.1 eV for each of its atoms, and seldom by over 0.3. Alloys and other metal-rich compounds of Co are left out in r²SCAN+U, and one of them might lower the mixture."]}, "run_times": {"this_property": ["HSE06 single point with band energies (64 atoms, 12 k-points, bands at 6 k-points, spin-polarised): 3.7 min on 32 vCPUs (AMD EPYC).", "r²SCAN+U single point with independent-particle optics (64 atoms, 90 k-points, 435 bands, k·p interpolation between the k-points, spin-polarised): 10 min on 16 vCPUs (AMD EPYC).", "r²SCAN+U single point with independent-particle optics (64 atoms, 90 k-points, 1 k-point for the optics, 96 empty bands, spin-polarised): 15 min on 16 vCPUs (AMD EPYC).", "Together these used 8.6 vCPU-hours."]}}